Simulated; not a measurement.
{"formula": "BaYAu", "space_group": "P4/nmm", "property": "electric field gradients and quadrupole couplings", "method": {"name": "r²SCAN", "program": "dft", "known_error": "In our tests on 74 crystals, 83 quadrupole couplings of various elements lay typically 10% from the measured ones, and within 25% four times in five, though small ones can be far off."}, "notes": ["The gradients are for atoms at rest. Vzz is the tensor's principal value of largest size. A coupling is the size of eQVzz/h, for the isotope's tabulated quadrupole moment Q (Stone, IAEA, INDC(NDS)-0833, 2021). The gradients are calculated with harder PAW data than usual, which can change the gradients at elements other than Au by about a tenth.", "Spin–orbit coupling is left out, which can move the gradients at and beside Au. In our tests it moved some heavy elements' by next to nothing, and Bi's in Bi₂Se₃ by over half."], "caution": "Some of these results are doubtful; see the notes after them.", "structure": {"origin_choice": 2, "cell": {"a": 5.134, "c": 7.703}, "sites": [["Ba", "2c", 0.25, 0.25, 0.3847], ["Y", "2a", 0.75, 0.25, 0], ["Au", "2c", 0.25, 0.25, 0.8156]], "relaxed_in": "r²SCAN", "starting_structure": "a calculated one from the Alexandria database"}, "values": {"sites": {"Ba": {"Vzz_1e21_V_per_m2": -6.12, "asymmetry": 0.0, "isotope": "137Ba", "quadrupole_coupling_size_MHz": 34.9, "highest_NQR_line_MHz": 17.5}, "Y": {"Vzz_1e21_V_per_m2": 4.08, "asymmetry": 0.0}}}, "ground_state": {"method": "r²SCAN", "program": "dft", "energy_above_hull_meV_per_atom": 60, "magnetic_order": "none"}, "notes_on_the_results": {"notes": ["By Löwdin's projections, Au's d orbitals hold 9.57 electrons, and dxy + dx²−y² − (dxz + dyz)/2 − dz² is −0.02, with z along the axis of Vzz. These counts move charge from anions to cations, so they compare only between sites with like neighbours, and to about 0.03 electron. A positive imbalance makes Vzz more positive, but uneven p orbitals, which aren't counted, often outweigh it.", "At Ba and Y, a coarser mesh of k-points may change the gradient by up to a quarter, or by 0.04 × 10²¹ V/m² where it is small."]}, "run_times": {"this_property": ["r²SCAN single point with electric field gradients (6 atoms, 1,944 k-points, 800 eV cutoff): 27 s on 16 vCPUs (AMD EPYC).", "r²SCAN single point with electric field gradients (6 atoms, 972 k-points, 800 eV cutoff): 50 s on 4 vCPUs (AMD EPYC).", "r²SCAN single point (6 atoms, 490 k-points): 14 s on 4 vCPUs (AMD EPYC).", "Together these used 11 vCPU-minutes."]}}